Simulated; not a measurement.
{"formula": "La5NiPb3", "space_group": "P6_3/mcm", "property": "shifts of the vibrations at Γ with pressure", "method": {"name": "harmonic modes at Γ, from force constants by displacements in r²SCAN, in cells with 2% less and more volume, with the shape and atoms relaxed, in the same magnetic order", "program": "The DFT code, with our own scripts for the modes and their slopes", "known_error": "In our only test on a metal, Sb, the slope was nearly twice the measured one, while in 14 insulators without moments, half of 62 measured slopes, all under 10 cm⁻¹ per GPa, were met within 0.4."}, "notes": ["A Grüneisen parameter is −d ln ν/d ln V, and a slope is that times the frequency over the bulk modulus, both at zero pressure and 0 K.", "A line whose frequency is imaginary or zero is given no shift.", "Under 50 cm⁻¹ neither a Grüneisen parameter nor a slope counts as a value, since a small error in the forces can change them much.", "In our tests, two codes' Grüneisen parameters differed by up to 0.15 for lines above 170 cm⁻¹, and mostly by up to 0.4 for those from 90 to 150, and none under 90 was compared. For a line near 90 cm⁻¹ that pressure softens fast, they were −5.9 and −4.4.", "A negative frequency is an imaginary one.", "The k-points can move a metal's low modes far: in our tests a denser mesh raised one by half in one metal, and made a large imaginary one real in another.", "The vibrations are calculated without spin–orbit coupling, which can shift them with such heavy atoms."], "caution": "Some of these results are doubtful; see the notes after them.", "structure": {"cell": {"a": 9.609, "c": 7.253}, "sites": [["La", "4d", "1/3", "2/3", 0], ["La", "6g", 0.2369, 0, 0.25], ["Ni", "2b", 0, 0, 0], ["Pb", "6g", 0.5981, 0, 0.25]], "relaxed_in": "r²SCAN", "starting_structure": "a calculated one from the Materials Project"}, "values": {"highest_mode_slope_cm-1_per_GPa": null, "highest_mode_gruneisen_parameter": null, "least_gruneisen_parameter_of_modes_from_50_cm-1": null, "modes": [{"frequency_cm-1": -23, "symmetry": "E1g", "allowed_in": "Raman", "gruneisen_parameter": null, "slope_cm-1_per_GPa": null, "kinetic_energy_and_motion": "La 65%, Pb 35%"}, {"frequency_cm-1": 24, "symmetry": "B1u", "allowed_in": "neither Raman nor infrared", "gruneisen_parameter": null, "slope_cm-1_per_GPa": null, "kinetic_energy_and_motion": "Ni 68%, La 25%"}, {"frequency_cm-1": 36, "symmetry": "E2u", "allowed_in": "neither Raman nor infrared", "gruneisen_parameter": null, "slope_cm-1_per_GPa": null, "kinetic_energy_and_motion": "La 62%, Ni 20%, Pb 17%"}, {"frequency_cm-1": 42, "symmetry": "A2u", "allowed_in": "infrared", "gruneisen_parameter": null, "slope_cm-1_per_GPa": null, "kinetic_energy_and_motion": "La 58%, Pb 26%, Ni 16%"}, {"frequency_cm-1": 42, "symmetry": "E1g", "allowed_in": "Raman", "gruneisen_parameter": null, "slope_cm-1_per_GPa": null, "kinetic_energy_and_motion": "La 78%, Pb 22%"}, {"frequency_cm-1": 49, "symmetry": "E2g", "allowed_in": "Raman", "gruneisen_parameter": null, "slope_cm-1_per_GPa": null, "kinetic_energy_and_motion": "Pb 60%, La 40%"}, {"frequency_cm-1": 50, "symmetry": "E2u", "allowed_in": "neither Raman nor infrared", "gruneisen_parameter": null, "slope_cm-1_per_GPa": null, "kinetic_energy_and_motion": "Pb 79%, La 16%"}, {"frequency_cm-1": 52, "symmetry": "E1u", "allowed_in": "infrared", "gruneisen_parameter": null, "slope_cm-1_per_GPa": null, "kinetic_energy_and_motion": "La 51%, Ni 26%, Pb 23%"}, {"frequency_cm-1": 54, "symmetry": "E2g", "allowed_in": "Raman", "gruneisen_parameter": null, "slope_cm-1_per_GPa": null, "kinetic_energy_and_motion": "La 90%"}, {"frequency_cm-1": 61, "symmetry": "A2g", "allowed_in": "neither Raman nor infrared", "gruneisen_parameter": null, "slope_cm-1_per_GPa": null, "kinetic_energy_and_motion": "Pb 70%, La 30%"}, {"frequency_cm-1": 62, "symmetry": "B2g", "allowed_in": "neither Raman nor infrared", "gruneisen_parameter": null, "slope_cm-1_per_GPa": null, "kinetic_energy_and_motion": "Pb 100%"}, {"frequency_cm-1": 66, "symmetry": "A1g", "allowed_in": "Raman", "gruneisen_parameter": null, "slope_cm-1_per_GPa": null, "kinetic_energy_and_motion": "Pb 90%"}, {"frequency_cm-1": 68, "symmetry": "B1u", "allowed_in": "neither Raman nor infrared", "gruneisen_parameter": null, "slope_cm-1_per_GPa": null, "kinetic_energy_and_motion": "Pb 82%"}, {"frequency_cm-1": 69, "symmetry": "E2u", "allowed_in": "neither Raman nor infrared", "gruneisen_parameter": null, "slope_cm-1_per_GPa": null, "kinetic_energy_and_motion": "La 87%"}, {"frequency_cm-1": 69, "symmetry": "E1u", "allowed_in": "infrared", "gruneisen_parameter": null, "slope_cm-1_per_GPa": null, "kinetic_energy_and_motion": "Pb 62%, La 33%"}, {"frequency_cm-1": 71, "symmetry": "B1g", "allowed_in": "neither Raman nor infrared", "gruneisen_parameter": null, "slope_cm-1_per_GPa": null, "kinetic_energy_and_motion": "La 100%"}, {"frequency_cm-1": 72, "symmetry": "B2u", "allowed_in": "neither Raman nor infrared", "gruneisen_parameter": null, "slope_cm-1_per_GPa": null, "kinetic_energy_and_motion": "Pb 56%, La 44%"}, {"frequency_cm-1": 78, "symmetry": "A2u", "allowed_in": "infrared", "gruneisen_parameter": null, "slope_cm-1_per_GPa": null, "kinetic_energy_and_motion": "La 56%, Pb 24%, Ni 20%"}, {"frequency_cm-1": 81, "symmetry": "E2g", "allowed_in": "Raman", "gruneisen_parameter": null, "slope_cm-1_per_GPa": null, "kinetic_energy_and_motion": "Pb 84%, La 16%"}, {"frequency_cm-1": 84, "symmetry": "E1g", "allowed_in": "Raman", "gruneisen_parameter": null, "slope_cm-1_per_GPa": null, "kinetic_energy_and_motion": "La 57%, Pb 43%"}, {"frequency_cm-1": 89, "symmetry": "A2u", "allowed_in": "infrared", "gruneisen_parameter": null, "slope_cm-1_per_GPa": null, "kinetic_energy_and_motion": "Ni 60%, La 35%"}, {"frequency_cm-1": 92, "symmetry": "E2u", "allowed_in": "neither Raman nor infrared", "gruneisen_parameter": null, "slope_cm-1_per_GPa": null, "kinetic_energy_and_motion": "Ni 65%, La 35%"}, {"frequency_cm-1": 92, "symmetry": "A2g", "allowed_in": "neither Raman nor infrared", "gruneisen_parameter": null, "slope_cm-1_per_GPa": null, "kinetic_energy_and_motion": "La 91%"}, {"frequency_cm-1": 95, "symmetry": "E2g", "allowed_in": "Raman", "gruneisen_parameter": null, "slope_cm-1_per_GPa": null, "kinetic_energy_and_motion": "La 68%, Pb 32%"}, {"frequency_cm-1": 95, "symmetry": "B2g", "allowed_in": "neither Raman nor infrared", "gruneisen_parameter": null, "slope_cm-1_per_GPa": null, "kinetic_energy_and_motion": "La 100%"}, {"frequency_cm-1": 97, "symmetry": "B1u", "allowed_in": "neither Raman nor infrared", "gruneisen_parameter": null, "slope_cm-1_per_GPa": null, "kinetic_energy_and_motion": "La 87%"}, {"frequency_cm-1": 101, "symmetry": "E1u", "allowed_in": "infrared", "gruneisen_parameter": null, "slope_cm-1_per_GPa": null, "kinetic_energy_and_motion": "La 61%, Pb 39%"}, {"frequency_cm-1": 102, "symmetry": "B2u", "allowed_in": "neither Raman nor infrared", "gruneisen_parameter": null, "slope_cm-1_per_GPa": null, "kinetic_energy_and_motion": "La 56%, Pb 44%"}, {"frequency_cm-1": 113, "symmetry": "E1u", "allowed_in": "infrared", "gruneisen_parameter": null, "slope_cm-1_per_GPa": null, "kinetic_energy_and_motion": "La 70%, Pb 24%"}, {"frequency_cm-1": 113, "symmetry": "E2g", "allowed_in": "Raman", "gruneisen_parameter": null, "slope_cm-1_per_GPa": null, "kinetic_energy_and_motion": "La 86%"}, {"frequency_cm-1": 115, "symmetry": "E1u", "allowed_in": "infrared", "gruneisen_parameter": null, "slope_cm-1_per_GPa": null, "kinetic_energy_and_motion": "Ni 58%, La 35%"}, {"frequency_cm-1": 120, "symmetry": "B1u", "allowed_in": "neither Raman nor infrared", "gruneisen_parameter": null, "slope_cm-1_per_GPa": null, "kinetic_energy_and_motion": "La 82%"}, {"frequency_cm-1": 121, "symmetry": "A2g", "allowed_in": "neither Raman nor infrared", "gruneisen_parameter": null, "slope_cm-1_per_GPa": null, "kinetic_energy_and_motion": "La 78%, Pb 22%"}, {"frequency_cm-1": 122, "symmetry": "A1g", "allowed_in": "Raman", "gruneisen_parameter": null, "slope_cm-1_per_GPa": null, "kinetic_energy_and_motion": "La 90%"}], "bulk_modulus_GPa": 49, "percent_change_of_axes_for_1_percent_of_volume": {"a": 0.21, "c": 0.57}}, "ground_state": {"method": "r²SCAN", "program": "dft", "energy_above_hull_meV_per_atom": 42, "magnetic_order": "ferromagnetic", "kind_of_order_is_decided_in_this_method": false}, "notes_on_the_results": {"notes": ["If it's really a metal, free electrons largely hide the infrared lines.", "An imaginary frequency means that in r²SCAN the crystal would distort along that vibration. Moving the atoms along the vibration at 23i cm⁻¹ would lower the space group to C2/c or C2/m, or further, depending on how its components are combined.", "No shift counts as a value, since the structure is unstable as calculated.", "Its harmonic spectrum, by frozen waves, has a mode of 23i cm⁻¹ at M, so the crystal may distort at 0 K, and all of this is for the undistorted structure. r²SCAN can invent an imaginary mode in a magnetic metal: in our test it gave a stable ferromagnet (hcp Co) a large one, in two programs.", "The remaining notes are on the crystal's structure and ground state.", "The magnetic order is undecided, since the lowest states are too close to rank with confidence. DFT often gives a metal weak moments that the real one lacks, so this one's may not be real."]}, "run_times": {"this_property": ["r²SCAN relaxation in a fixed cell, 5 runs (18 atoms, 175 k-points, spin-polarised): from 38 s (1 step) to 78 s (3 steps) on 16 vCPUs (AMD EPYC), summing to 4.6 min.", "r²SCAN finite-difference Γ-point phonons with their ground state, 3 runs (18 atoms, 175 k-points, spin-polarised): 8.8 to 26 min each on 16 vCPUs, summing to 44 min.", "Together these used 13 vCPU-hours."]}}